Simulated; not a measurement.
{"formula": "Ba2SnOF6", "space_group": "Cc", "property": "spin–orbit splittings at the band edges", "method": {"name": "r²SCAN with spin–orbit coupling", "program": "dft", "known_error": "In our tests on 11 semiconductors with no atom heavier than tellurium, r²SCAN's split-off energies were typically 5% under the measured ones (in Carrier and Wei, arXiv:cond-mat/0403409), while its gaps are usually too narrow, and its spin splittings have had only one test against measurement (Sakano et al., arXiv:1205.3005)."}, "notes": ["The bands, and so the gap, were made self-consistent with spin–orbit coupling, with no atom moved.", "Coordinates of k are in the reciprocal axes of the conventional cell.", "The remaining notes are on the crystal's structure and ground state.", "The gap of a halide in r²SCAN is typically 25 to 35% too narrow, by our tests."], "values": {"r²SCAN_gap_without_the_coupling_eV": 4.92, "r²SCAN_gap_with_the_coupling_eV": 4.92, "valence_top_at": "zone-boundary point k = (0, 1, 0)", "conduction_bottom_at": "Γ", "valence_spin_splitting_meV": 0, "valence_spin_splitting_coefficient_α_eV_Å": "under 0.05", "conduction_spin_splitting_meV": 0, "conduction_spin_splitting_coefficient_α_eV_Å": "under 0.05"}, "structure": {"cell": {"a": 11.584, "b": 9.526, "c": 7.206, "beta": 126.39}, "sites": [["Ba", "4a", 0, 0.1172, 0], ["Ba", "4a", 0.2077, 0.3252, 0.6569], ["Sn", "4a", 0.3835, 0.0018, 0.5587], ["O", "4a", 0.3818, 0.0805, 0.8071], ["F", "4a", 0.0113, 0.1416, 0.379], ["F", "4a", 0.0715, 0.4003, 0.1879], ["F", "4a", 0.1883, 0.0905, 0.8976], ["F", "4a", 0.2838, 0.1834, 0.3826], ["F", "4a", 0.3218, 0.4603, 0.0492], ["F", "4a", 0.4918, 0.1723, 0.2355]], "relaxed_in": "r²SCAN", "starting_structure": "a guess, made by putting other elements into another crystal's structure, and relaxing or resizing it with learned potentials"}, "ground_state": {"method": "r²SCAN", "program": "dft", "energy_above_hull_meV_per_atom": 4, "magnetic_order": "none"}, "notes_on_the_results": {"notes": ["Without the coupling, neither edge is a threefold level that lies clear of the other bands, so no split-off energy is given.", "Spins at the valence edge: the band's two branches lie within 1 meV of each other. Near the zone-boundary point k = (0, 1, 0) they have no splitting that is linear in k, or one with a coefficient under 0.05 eV Å. The fit gives about 0.005, which is too small to be resolved here.", "Spins at the conduction edge: the band's two branches lie within 1 meV of each other. Near Γ they have no splitting that is linear in k, or one with a coefficient under 0.05 eV Å. The fit gives about 0.010, which is too small to be resolved here."]}, "run_times": {"this_property": ["r²SCAN+SOC single point with band energies (20 atoms, 32 k-points, with a search for the band edges over many further k-points): 77 s on 16 vCPUs (AMD EPYC)."]}}